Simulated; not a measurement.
{"fragment": "N", "formula": "N", "covered_by": "CH*, 8 in the cell, or 7.8 a nm²", "face": "Ir(111)", "about": "Part of a network of reactions for the thermal atomic layer deposition of Ir on itself. The slab was cut from the crystal at rev-vdW-DF2's lattice (a = 3.859 Å), and is 11.1 Å thick, with its lowest 67% of atoms held. In rev-vdW-DF2's tests of this slab with Cl, CO and an adatom, a finer k-mesh than the energies' moved an energy of adsorption by up to 0.02 eV (1.0%), a wider cell (where the site was the same) by 0.05 eV (2.3%), and more held layers by 0.06 eV (2.9%), where the percentages are of those energies' mean size.", "method": "Plane-wave PAW DFT in our DFT code. rev-vdW-DF2 made the structures and vibrations, from starts that learned potentials proposed, and r²SCAN+rVV10, optB88-vdW and RPBE are single points on those structures. optB88-vdW is close kin to rev-vdW-DF2, so their agreement shows little. RPBE has no dispersion, so it binds large fragments too weakly, to the slab and to each other. A star marks what is adsorbed. Energies are electronic, with no zero-point energy unless they say so. PET-MAD ran with D3 dispersion. The slab is Ir96, with its lowest 64 atoms held, in a cell of 1.03 nm² by 27.5 Å, with a dipole correction. Its k-mesh is 2×2 shifted for structures and 3×3 shifted for energies, which are extrapolated from a Gaussian smearing of 0.2 eV. Each energy had a search for lower electronic states. rev-vdW-DF2's also tested for a magnet, and the other methods have spin only where it found one. In a bond or a structure the slab's atoms are marked (s) and the layer's (l), and z is from the slab's highest atom under the layer alone. Atoms count as bonded within 1.22 times the sum of their covalent radii plus 0.1 Å, and hollows of different stacking aren't told apart. Wavenumbers are with the slab held still, so by the reduced mass the stretch of a bond to one of its atoms is too low, by up to about half where that atom is much the lighter. The layer is held still too, so the stretch of a heavy atom's bond to one of its light atoms can be several times too low. The layer's copies are spectators, and whatever the equation names is added to them. Every structure has that same count, which stay whole on the slab but are arranged anew, and its energy is taken against the layer alone, as its own search arranged it, which needn't be the lowest way. What is added can squeeze the spectators into the rest of a small cell, which can cost more than on a wide face at this coverage. Only a metal atom that is added, bare or in a complex, may bond to spectators, and not if one of its ligands is their like. Any other bond to one counts as another species, and so as another step. Whether such a layer would form, or last at a process's temperature, isn't tested here.", "the_layer_alone_in_rev-vdW-DF2": {"copies_by_their_bonds": {"C to 3 Ir": 8}}, "known_errors": ["Against 9 binding energies of H, O and small molecules on Ru, Rh and Ir, derived from measurements, the mean absolute error was 0.33 eV (29% of the mean size) in rev-vdW-DF2, 0.49 (43%) in r²SCAN+rVV10, 0.33 (29%) in optB88-vdW and 0.29 (25%) in RPBE. In rev-vdW-DF2, all of them were too strong. RPBE's error is mostly that of NH₃ and two alkanes, which it binds too weakly or not at all. In rev-vdW-DF2, 7 differences between them of over 0.2 eV (0.61 on average) were 25% off, and 100% had the right sign. So rev-vdW-DF2 missed our pass mark (0.2 eV and 25%, with differences under 50% off and 85% right in sign). Trends between faces are barely tested. No measured case had a halogen, a precursor or a large ligand, or was on Mo or a compound.", "That check is of clean faces. Among spectators only two values were checked, water's binding among O on Ru and CO's barrier to burning among O on Rh (with 0.44 of a layer, against the measured 0.5), and the mean absolute error was 0.18 eV (20% of the mean size) in rev-vdW-DF2, 0.33 (37%) in r²SCAN+rVV10, 0.18 (21%) in optB88-vdW and 0.27 (30%) in RPBE. These are too few for a pass.", "A lower arrangement may exist. A fragment that is no step's reactant has seldom had such a start.", "Of 161 random states and tops on covered faces, a search twice as long from another seed found one lower by over 0.1 eV for 29 (18%), by 1.12 eV at most, and only a higher one for 25. It found one for 1 of the 2 that had none.", "In 14 random cases with no spin in the narrower cells, VASP's r²SCAN+rVV10 gave the saddles' heights over their two ends within 0.008 eV of this program's on average (1.0% of their mean size), and 0.04 eV at worst."], "search": "The learned potential PET-MAD relaxed 56 starts, and then 32 changes to the lowest. Some were set aside, as two spectators came within bonding distance (1 start). Another learned potential relaxed the lowest again. DFT relaxed 4 of the proposed structures.", "reaction": "NH3(g) → N* + 1.5 H2(g)", "its_energy_eV": {"covered": {"rev-vdW-DF2": 1.21, "r²SCAN+rVV10": 1.3, "optB88-vdW": 1.21, "RPBE": 1.58, "range": "0.37 eV, 28% of their mean size (0.09 eV without RPBE)", "signs": "agree"}, "clean": {"rev-vdW-DF2": 0.49, "r²SCAN+rVV10": 0.52, "optB88-vdW": 0.51, "RPBE": 0.91}}, "rise_from_the_clean_face_eV": {"rev-vdW-DF2": 0.72, "r²SCAN+rVV10": 0.78, "optB88-vdW": 0.7, "RPBE": 0.67, "range": "0.11 eV, 15% of their mean size (0.08 eV without RPBE)", "signs": "agree"}, "in_rev-vdW-DF2": {"bonded": "N to 3 Ir", "bonded_on_the_clean_face": "N to 3 Ir", "bonds_to_the_slab_Å": {"N1–Ir(s)": [1.94, 2.01, 2.02]}, "bader_charge_e": -0.71, "work_function_eV": {"the_layer_alone": 4.19, "with_it": 4.27}, "wavenumbers_cm-1": "430 463 595", "to_the_nearest_spectators_Å": ["N1–C(l) 2.83", "N1–C(l) 2.91", "N1–C(l) 4.03"], "structure_Å": "N1 0.00 0.00 1.18; Ir(s) 1.22 0.68 -0.17; Ir(s) -0.14 -1.60 -0.03; Ir(s) -1.44 0.79 0.00; C(l) -1.47 2.42 1.23; C(l) -1.52 -2.48 1.20; C(l) 3.95 -0.79 1.15"}, "run_times": ["a search for a fragment's layers with the learned potential PET-MAD (136 atoms): 1,180 s on 16 vCPUs (AMD EPYC).", "anneals by molecular dynamics, and relaxations with a learned potential, and not DFT (112 atoms): 98 s on one shared H100.", "relaxations with a learned potential, and not DFT, 2 runs (112 to 113 atoms): 1 s each on one shared H100.", "rev-vdW-DF2 relaxation of a slab in our DFT code, 9 runs (112 to 113 atoms): 75 to 319 s each on 16 vCPUs (AMD EPYC, Intel Xeon).", "rev-vdW-DF2 single point on a slab in our DFT code, with a search for lower electronic states, 3 runs (112 to 113 atoms): 88 to 1,521 s each on 16 vCPUs (AMD EPYC, Intel Xeon).", "a search for a fragment's poses with the learned potential PET-MAD (97 atoms): 43 s on 16 vCPUs (AMD EPYC).", "a search for a fragment's poses among spectators with the learned potential PET-MAD (113 atoms): 196 s on 16 vCPUs (AMD EPYC).", "r²SCAN+rVV10 single point on a slab in our DFT code, with a search for lower electronic states, 2 runs (112 to 113 atoms): 234 to 930 s each on 16 vCPUs (AMD EPYC, Intel Xeon).", "optB88-vdW single point on a slab in our DFT code, with a search for lower electronic states, 2 runs (112 to 113 atoms): 85 to 310 s each on 16 vCPUs (AMD EPYC, Intel Xeon).", "RPBE single point on a slab in our DFT code, with a search for lower electronic states, 2 runs (112 to 113 atoms): 56 to 61 s each on 16 vCPUs (AMD EPYC).", "rev-vdW-DF2 force constants of an adsorbate by finite differences in our DFT code (113 atoms): 200 s on 16 vCPUs (AMD EPYC)."]}